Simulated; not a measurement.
{"formula": "YZnAl", "space_group": "P-6m2", "property": "plasma frequency and Fermi velocity", "method": {"name": "r²SCAN", "program": "The DFT code and BoltzTraP2 26.3.1", "known_error": "In our tests on 28 metals, its plasma frequencies missed the measured ones by 13% in the median and were mostly too high, most of all in the magnets Fe and FeSn, at 1.7 and 2.6 times the measured."}, "notes": ["BoltzTraP2 interpolated the bands from 270 irreducible k-points. The sums over the Fermi surface are at 300 K, without spin–orbit coupling. The plasma frequency is Drude's, unscreened. All electrons are taken to have one mean free path λ, which isn't calculated. Correlations that make electrons heavier are left out."], "structure": {"cell": {"a": 4.448, "c": 3.597}, "sites": [["Y", "1a", 0, 0, 0], ["Zn", "1d", "1/3", "2/3", 0.5], ["Al", "1f", "2/3", "1/3", 0.5]], "relaxed_in": "r²SCAN", "starting_structure": "a calculated one from the Alexandria database"}, "values": {"plasma_frequency_eV": 5.03, "rms_fermi_velocity_1e5_m_per_s": 5.57, "resistivity_times_mean_free_path_1e-16_ohm_m2": 12.3, "lowest_plasma_frequency_eV": 4.79, "highest_plasma_frequency_eV": 5.49, "resistivity_times_mean_free_path_along_best_axis_1e-16_ohm_m2": 9.41, "resistivity_times_mean_free_path_along_worst_axis_1e-16_ohm_m2": 14.5}, "ground_state": {"method": "r²SCAN", "program": "dft", "energy_above_hull_meV_per_atom": 0, "magnetic_order": "none"}, "notes_on_the_results": {"notes": ["The plasma frequency is 4.79 eV in the ab plane and 5.49 along c, with a root mean square of 5.03. On their own k-mesh, these sums have 0.64 states per eV and atom at the Fermi level.", "The resistivity times λ is 14.5 × 10⁻¹⁶ Ω m² in the ab plane and 9.41 along c, with a harmonic mean of 12.3."]}, "run_times": {"this_property": ["r²SCAN single point with band energies, 3 runs (3 atoms, 891 k-points): from 10 s (bands at 112 k-points) to 11 s (bands at 320 k-points) on 4 vCPUs (AMD EPYC), summing to 32 s.", "BoltzTraP2, band interpolation and Boltzmann transport, 2 runs (3 atoms, 3 bands): 8 s (112 irreducible k-points) and 8 s (270 irreducible k-points) on 4 vCPUs (AMD EPYC).", "Together these used 3.2 vCPU-minutes."]}}